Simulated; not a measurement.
{"formula": "U2S3I2", "space_group": "C2/m", "property": "refractive index and optical absorption", "method": {"name": "r²SCAN+rVV10 by independent particles, moved to HSE06's gap, without excitons, local fields, phonons or spin–orbit coupling", "program": "dft", "known_error": "We have no test on magnets, and in our tests on 54 other crystals with direct gaps over 1.2 eV, it missed the refractive index measured below the gap by 3% on average."}, "notes": ["Spin–orbit coupling, which is left out, splits a partly filled f shell, and may change the gap and this spectrum markedly.", "The onsets share the error of HSE06's gap. We have no test on such magnets, and in our tests on four magnetic dioxides of actinides HSE06 missed the measured gap by 0.3 eV on average.", "Coordinates of k are in the reciprocal axes of the conventional cell.", "The remaining notes are on the crystal's structure and ground state.", "A partly filled 5f shell has several states in r²SCAN, and a calculation can end in one that is up to 0.1 eV per atom above the lowest, with another gap and another ranking of the magnetic orders.", "The ground state's moments on uranium are the spins alone, without the orbital moments that spin–orbit coupling brings. The real moments on uranium, and their order, may be quite different, or they may vanish.", "r²SCAN puts the filled 5f levels of uranium too high and the empty ones too low, so the real gap may be much wider than r²SCAN's.", "r²SCAN+rVV10 can choose the wrong magnetic order, or give one to a crystal that really has none."], "caution": "Some of these results are doubtful; see the notes after them.", "values": {"refractive_index_at_long_wavelengths": 3.05, "electronic_permittivity": 9.3, "refractive_index_at_589_nm": 3.03, "refractive_index_at_589_nm_by_polarisation": {"along b": 2.77, "at 4° from a": 2.93, "nearly perpendicular to the ab plane": 3.38}, "birefringence_at_long_wavelengths": 0.528, "birefringence_at_589_nm": 0.618, "abbe_number": null, "onset_of_direct_absorption_at_1_per_μm_eV": 1.47, "onset_above_band_gap_eV": 0.45, "onset_of_direct_absorption_at_10_per_μm_eV": 1.49, "direct_absorption_at_589_nm_per_μm": 16, "efficiency_of_an_ideal_solar_cell_0.5_μm_thick_by_direct_absorption_percent": 19.9}, "structure": {"cell": {"a": 12.021, "b": 3.941, "c": 8.917, "beta": 118.21}, "sites": [["U", "4i", 0.3492, 0, 0.7493], ["S", "2a", 0, 0, 0], ["S", "4i", 0.1277, 0, 0.4329], ["I", "4i", 0.3418, 0, 0.211]], "relaxed_in": "r²SCAN+rVV10", "starting_structure": "a calculated one from the Alexandria database"}, "ground_state": {"method": "r²SCAN+rVV10", "program": "dft", "energy_above_hull_meV_per_atom": 69, "magnetic_order": "ferromagnetic"}, "notes_on_the_results": {"notes": ["Every transition is moved up by 1.11 eV, which makes the least direct gap 1.47 eV, as in HSE06. The band gap in HSE06 is 1.02 eV, and without phonons nothing is absorbed between the two.", "The transition across r²SCAN+rVV10's least direct gap, at a point near k = (0.67, 0, 0.2), is weak: its Kane energy 2|p|²/m is 0.18 eV, as a mean over polarisations. The first transition at that point whose mean Kane energy is 1 eV or more lies 2.68 eV higher. But absorption is strong just above that gap, so the transition across the least direct gap doesn't describe the edge.", "Some polarisation reaches 1 per μm at 1.47 eV, and at 1.55 eV all of them do, a spread of 0.08 eV. The first polarisation lies along b and the last at 14° from c, 90° apart.", "Up to 8 eV, the mean ε₂, smoothed by 0.1 eV, has peaks of 5.7 at 1.7 eV and 7.4 at 4.2 eV.", "Light of 589 nm lies above the direct gap, so the index there is the real part of a complex one, which we haven't tested and which can change fast with the wavelength. The mean index doesn't rise from 656 nm to 486, where it is 2.97 and 2.94, so it has no Abbe number.", "Sunlight (AM1.5G) offers 46.9 mA/cm² above the band gap of 1.02 eV, of which a film 500 nm thick on a mirror, with no reflection at its front, absorbs 30.0 by direct transitions. With only the radiative loss of a perfect absorber with that gap, a film's efficiency would be 19.9%. With so indirect a gap a real film also absorbs with a phonon's help, as silicon does, and could be far more efficient. That is as uncertain as the absorption near the edge.", "The shift exceeds the gap that it corrects, so the strength of the absorption near the edge is uncertain. Where that absorption is strong, the index is uncertain too, even at long wavelengths. In a magnet one shift for all transitions is crude, and those within an ion's own shell, which colour many such crystals, are missing. With uranium, spin–orbit coupling could lower the edge by anything from almost nothing to about 1.2 eV, and no value from this spectrum is corrected for that. If p, d or f levels of uranium and I form a band edge, spin–orbit coupling mixes them, which can brighten a weak or forbidden transition, though not one that parity forbids, and can shrink the spread between polarisations. r²SCAN+rVV10 misplaces the f levels of uranium, so the transitions from or to them are unreliable.", "The remaining notes are on the crystal's structure and ground state.", "The crystal's relaxation began in space group P-1 with 7 atoms in the primitive cell, and ended within 0.03 Å of the higher symmetry of space group C2/m.", "The crystal's strongest bonds, judged by their lengths, formed layers before its relaxation, and now form a three-dimensional network."]}, "run_times": {"this_property": ["HSE06 single point with band energies, 2 runs (7 atoms, 64 k-points, bands at 6 k-points, spin-polarised): 8.5 to 15 min each on 16 vCPUs (Intel Xeon).", "PBEsol+U single point, 2 runs (7 atoms, 16 k-points, spin-polarised): 11 to 50 s each on 4 vCPUs (Intel Xeon).", "PBEsol+U search for the lowest filling of the orbitals (7 atoms, 16 k-points, spin-polarised, light settings): 51 s on 4 vCPUs (Intel Xeon).", "r²SCAN+rVV10 single point with independent-particle optics, 2 runs (7 atoms, 192 k-points, spin-polarised): 5.8 min (1 k-point for the optics, 34 empty bands) and 11 min (58 empty bands, k·p interpolation between the k-points) on 16 vCPUs (Intel Xeon).", "Together these used 11 vCPU-hours."]}}